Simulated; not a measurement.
{"property": "hyperfine couplings of a paramagnetic defect, as ESR and ENDOR would see them", "host": "bixbyite Y₂O₃", "formula": "Y2O3", "defect": "a vacancy of Y", "symbol": "v_Y", "charge": 0, "spin_S": "1/2", "lies_on": "site 2 of Y's 2 kinds (6 O at a mean 2.28 Å in the crystal)", "method": "Every coupling is calculated by DFT, and not measured, in the plane-wave PAW program VASP 6.6.1 (a patched build), with the tensors as in Szász, Hornos, Marsman and Gali (Phys. Rev. B 88, 075202). Each is under its method's name: the screened hybrid HSE06; DD-PBE0, an unscreened hybrid with a share of 1/ε∞ = 0.267 of exact exchange (with ε∞ from r²SCAN in our DFT code); the meta-GGA r²SCAN; or the GGA PBEsol. With less exact exchange a trapped carrier tends to spread further. The cell has 160 sites, on r²SCAN's lattice from our DFT code, with the Γ point alone, a cutoff of 400 eV and the PAW files O and Y_sv. The starting structure and the spin came from an earlier search over sites, shapes and spins, in r²SCAN and HSE06 in our DFT code. HSE06 relaxed it at that spin, aiming at forces under 0.05 eV/Å. Each method was then made self-consistent at that one structure and spin, from HSE06's orbitals. The contact term includes VASP's perturbative term for the core's polarisation at O, which VASP finds with a GGA's potential in every method. It leaves out the frozen core's polarisation at Y. The calculation is scalar-relativistic, with no spin–orbit coupling, and so has no g shift and no orbital term. It has no vibrations either. Nuclear spins, moments and abundances are from EasySpin's table, after Stone (IAEA INDC(NDS)-0658 and 0650).", "lab_check": "For nuclei other than transition-metal guests' own, the method passed its check against 73 measured couplings of 45 centres: HSE06's median error in a coupling's size was 7%, with 65 within 30%. DD-PBE0's was 7%, r²SCAN's 10% and PBEsol's 19%. HSE06's median error in 16 measured quadrupole couplings' sizes was 8%, and 58 of 71 centres had the point group of their source's model. Signs weren't checked, and many of the measured values were read from abstracts or from others' tables. Another 8 measured centres have no finished calculation.", "known_error": "In tests in HSE06 on a few centres, the largest coupling of the atom with the most spin changed by up to 7% in a cell twice as large (5 centres, in SiC, AlN, Si₃N₄ and HfO₂), by up to 3% with a higher cutoff and finer grids (9 centres), and by under 1% when relaxed further (10). In the first two of those tests, weaker couplings changed by up to 11% and 6%. All of those were at the Γ point. For five more centres in smaller cells of InGaZnO₄, In₂O₃ and ZnO, three of them at a mean-value point, the higher cutoff and finer grids changed none by over 4%. In narrower gaps the spin reaches further, and the errors are larger: for Se⁺ in Si, in PBEsol, 512 sites on a mesh changed the nearest Si's coupling by about 20%, and a weaker one by over a factor of two. Each PAW file was tested on a few small radicals or free ions, against all-electron X2C in PySCF in the same functional, with the coupling's operator by our own code. Each isotope below has VASP's error in a for the worst test with s-like spin, and for the worst with pure p or d spin, whose a comes from polarisation alone, where there was such a test. Those errors are percentages of the all-electron HSE06 value, and a positive one lies on the side away from zero. With p or d spin, much of r²SCAN's and PBEsol's difference from HSE06 in a is this error in the core's treatment, so b and the atoms' spins compare the functionals more fairly. The field gradients weren't tested in that way. Quadrupole couplings of B, Zn, Ga, Ge and In may be somewhat off. Searching 61 defects again, with three times the random moves, found a lower state at 7 of their 183 stable charges (4%).", "definitions": "Couplings are for H = S·A·I, with the state's whole spin S, and include the sign of the isotope's magnetic moment. The isotropic part a is the contact term. The axial part b is half of the dipolar principal value of largest size, so an axial tensor has a + 2b along its axis and a − b across it. At g = 2, 28.0 MHz splits a line by 1 mT. Vzz is the electric field gradient's principal value of largest size, and η is |Vxx − Vyy|/|Vzz|. In the methods other than HSE06, b and Vzz are from the principal values whose axes lie nearest to HSE06's. An atom's spin is the net spin, in electrons, of all the space that is nearer to it than to any other atom, so a vacancy's is shared among its neighbours. The parts by angular momentum are those within its PAW sphere, which misses much of a diffuse orbital and can take in some of a neighbour's. Places are in Å from the defect's middle. They and the axes are in the Cartesian frame of the primitive cell below. A small v is a vacancy.", "structure_in_HSE06": {"in_words": "A 6-fold site of Y is empty. Of the host's other atoms, these have drawn together: O–O from 3.12 to 1.32 Å. Of the host's other atoms, these have drawn apart: Y–O from 2.33 to 3.39 Å and O–Y from 2.33 to 3.39 Å.", "atoms_as_element_x_y_z_spin": ["O 1.92 0.43 -0.49 0.48", "O 1.92 -0.44 0.50 0.48", "O -1.33 1.68 -1.41 0.00", "O -1.33 -1.68 1.41 0.00", "O -1.00 -1.54 -1.88 0.00", "O -1.00 1.54 1.88 0.00"]}, "spin_on_all_atoms_by_element": {"HSE06": {"O": 1.0, "Y": 0.0}, "DD-PBE0": {"O": 1.0, "Y": 0.0}, "r²SCAN": {"O": 1.0, "Y": -0.01}, "PBEsol": {"O": 1.0, "Y": 0.0}}, "isotopes": {"¹⁷O": {"I": "5/2", "γ/2π_MHz/T": -5.774, "Q_barn": -0.0256, "natural_abundance_percent": 0.038, "tests_on_radicals": {"with s-like spin": {"all_electron_a_in_HSE06_MHz": -275, "VASP's_error_percent": {"HSE06": 3, "r²SCAN": 15, "PBEsol": 6}}, "with pure p spin": {"all_electron_a_in_HSE06_MHz": -58.8, "VASP's_error_percent": {"HSE06": 5, "r²SCAN": 69, "PBEsol": 19}}, "VASP's_error_in_b_in_HSE06_percent": 2}}, "⁸⁹Y": {"I": "1/2", "γ/2π_MHz/T": -2.095, "natural_abundance_percent": 100.0, "tests_on_radicals": {"with pure d spin": "none", "with s-like spin": {"all_electron_a_in_HSE06_MHz": -782, "VASP's_error_percent": {"HSE06": 3, "r²SCAN": 4, "PBEsol": 3}}, "VASP's_error_in_b_in_HSE06_percent": 8}}}, "about_the_shells": "No symmetry was imposed on the runs. The approximate point group has those of the crystal's operations that keep the nearby atoms within 0.07 Å (0.2 Å in a flexible network, if its bonds match), and the main spins and their couplings within 15%, in HSE06 or on a mesh if one was run. Spins and tensors are averaged over it, since the supercell and its k-point often have less symmetry than the defect. Where they split like nuclei by more than that, the group found is too low. A shell is the nuclei of one element that lie about as far from the defect's middle and whose principal values match within about 5% of the largest, by symmetry or by chance. Its values are their mean, and its place, neighbours and axis are those of one of them. Only the defect's own atoms, those with the most spin and the most strongly coupled are given, and none that lies nearly as close to the defect's image in the next cell. The values are for one frozen structure, whose spin can be gathered on fewer atoms than ESR finds. A real centre that hops or tunnels between like distortions shows their average, and one on another of the host's sites may differ.", "approximate_point_group": "C2", "shells": [{"nucleus": "¹⁷O", "count": 2, "role": "the one with the most spin in HSE06", "place_Å": "1.92 -0.44 0.50", "neighbours": "1 O at 1.32 Å and 2 Y at 2.57 to 2.61 Å", "spin_on_each_atom": {"HSE06": 0.481, "DD-PBE0": 0.482, "r²SCAN": 0.467, "PBEsol": 0.448}, "spin_in_its_sphere_in_HSE06": {"s": 0.009, "p": 0.397}, "isotropic_a_MHz": {"HSE06": -46.9, "DD-PBE0": -48.1, "r²SCAN": -69.0, "PBEsol": -22.1}, "core's_part_of_a_in_HSE06_MHz": 69.3, "axial_b_MHz": {"HSE06": -84.2, "DD-PBE0": -84.6, "r²SCAN": -81.9, "PBEsol": -75.4}, "principal_values_in_HSE06_MHz": [-215, 39.0, 35.7], "axis_of_b_in_HSE06": "1.00 0.01 -0.01", "quadrupole_coupling_eQVzz/h_MHz": {"HSE06": 15.0, "DD-PBE0": 15.0, "r²SCAN": 14.7, "PBEsol": 13.8}, "η_in_HSE06": 0.94}, {"nucleus": "¹⁷O", "count": 2, "place_Å": "4.40 1.38 -1.58", "from_the_nearest_atom_with_the_most_spin_Å": 2.87, "neighbours": "4 Y at 2.29 to 2.31 Å", "spin_on_each_atom": {"HSE06": 0.017, "DD-PBE0": 0.016, "r²SCAN": 0.024, "PBEsol": 0.03}, "spin_in_its_sphere_in_HSE06": {"s": 0.001, "p": 0.015}, "isotropic_a_MHz": {"HSE06": -3.28, "DD-PBE0": -3.26, "r²SCAN": -4.91, "PBEsol": -2.84}, "core's_part_of_a_in_HSE06_MHz": 2.45, "axial_b_MHz": {"HSE06": -3.11, "DD-PBE0": -2.99, "r²SCAN": -4.27, "PBEsol": -4.91}, "principal_values_in_HSE06_MHz": [-9.49, -0.19, -0.15], "axis_of_b_in_HSE06": "0.82 0.35 -0.45", "quadrupole_coupling_eQVzz/h_MHz": {"HSE06": 0.92, "DD-PBE0": 0.92, "r²SCAN": 1.06, "PBEsol": 1.04}, "η_in_HSE06": 0.82}, {"nucleus": "⁸⁹Y", "count": 2, "place_Å": "3.10 2.75 -0.26", "from_the_nearest_atom_with_the_most_spin_Å": 2.61, "neighbours": "6 O at 2.19 to 2.61 Å", "spin_on_each_atom": {"HSE06": -0.001, "DD-PBE0": -0.001, "r²SCAN": -0.001, "PBEsol": -0.001}, "spin_in_its_sphere_in_HSE06": {"d": -0.001}, "isotropic_a_MHz": {"HSE06": 1.37, "DD-PBE0": 1.35, "r²SCAN": 1.91, "PBEsol": 1.59}, "axial_b_MHz": {"HSE06": -0.22, "DD-PBE0": -0.21, "r²SCAN": -0.17, "PBEsol": -0.21}, "principal_values_in_HSE06_MHz": [1.62, 1.55, 0.94], "axis_of_b_in_HSE06": "0.37 0.93 -0.09"}, {"nucleus": "⁸⁹Y", "count": 2, "place_Å": "3.08 0.10 2.72", "from_the_nearest_atom_with_the_most_spin_Å": 2.57, "neighbours": "6 O at 2.16 to 2.57 Å", "spin_on_each_atom": {"HSE06": -0.001, "DD-PBE0": -0.001, "r²SCAN": -0.001, "PBEsol": -0.001}, "spin_in_its_sphere_in_HSE06": {"d": -0.001}, "isotropic_a_MHz": {"HSE06": 1.13, "DD-PBE0": 1.11, "r²SCAN": 1.67, "PBEsol": 1.35}, "axial_b_MHz": {"HSE06": -0.23, "DD-PBE0": -0.23, "r²SCAN": -0.19, "PBEsol": -0.23}, "principal_values_in_HSE06_MHz": [1.4, 1.33, 0.67], "axis_of_b_in_HSE06": "0.27 0.07 0.96"}, {"nucleus": "⁸⁹Y", "count": 2, "place_Å": "5.66 2.99 -2.65", "from_the_nearest_atom_with_the_most_spin_Å": 5.02, "neighbours": "6 O at 2.23 to 2.35 Å", "spin_on_each_atom": {"HSE06": 0.001, "DD-PBE0": 0.001, "r²SCAN": 0.001, "PBEsol": 0.001}, "spin_in_its_sphere_in_HSE06": {"p": 0.001}, "isotropic_a_MHz": {"HSE06": -0.76, "DD-PBE0": -0.75, "r²SCAN": -1.12, "PBEsol": -1.12}, "axial_b_MHz": {"HSE06": -0.17, "DD-PBE0": -0.16, "r²SCAN": -0.27, "PBEsol": -0.36}, "principal_values_in_HSE06_MHz": [-1.1, -0.59, -0.58], "axis_of_b_in_HSE06": "0.54 0.63 -0.56"}], "agreement_between_methods": {"about": "Each is against HSE06. The overlap is 1 − Σ|s − s′|/Σ(|s| + |s′|) over all atoms, and is 1 where their spins are the same. The counts and the mean are over the shells above that have a principal value of 5 MHz or more in HSE06, and the mean is of the changes' sizes, in the principal value whose axis lies nearest to that of HSE06's largest. DD-PBE0 has nearly HSE06's share of exact exchange in this host, so their agreement is little test.", "DD-PBE0": {"overlap_of_the_atoms'_spins": 1.0, "shells_with_the_same_sign_of_a": "2 of 2", "same_strongest_shell": true, "mean_change_in_the_largest_principal_value_percent": 2}, "r²SCAN": {"overlap_of_the_atoms'_spins": 0.97, "shells_with_the_same_sign_of_a": "2 of 2", "same_strongest_shell": true, "mean_change_in_the_largest_principal_value_percent": 25}, "PBEsol": {"overlap_of_the_atoms'_spins": 0.94, "shells_with_the_same_sign_of_a": "2 of 2", "same_strongest_shell": true, "mean_change_in_the_largest_principal_value_percent": 27}}, "host_crystal": {"space_group": "Ia-3", "primitive_cell_Å": ["5.3045 5.3045 5.3045", "5.3045 -5.3045 -5.3045", "-5.3045 5.3045 -5.3045"], "supercell_matrix": [[-1, 1, 0], [0, -1, 1], [1, 2, 1]], "nearest_image_Å": 15}, "run_times": ["a rough start in PBEsol or PBEsol+U, an HSE06 relaxation, and the couplings in HSE06 and then in the three other methods, in VASP (159 atoms): 11,179 s on 32 vCPUs (AMD EPYC)."]}